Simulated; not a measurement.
{"formula": "C30H22N2", "space_group": "P-1", "property": "refractive index and optical absorption", "method": {"name": "r²SCAN+rVV10 by independent particles, moved to HSE06's gap, without excitons, local fields, phonons or spin–orbit coupling", "program": "dft", "known_error": "In our tests on three crystals of molecules or rare-gas atoms the refractive index was 6 to 9% too high, partly because their relaxed cells are denser than the measured ones."}, "notes": ["Local fields, which are strong in a molecule or a molecular ion, would lower the index most along its bonds, and can halve the birefringence.", "The onsets rest on HSE06's gap, which is too narrow in such crystals, and leave out excitons, which lower a real edge and so take back much of that error, or reverse it. In our two tests, that gap lay 0.3 and 0.4 eV above the measured edge of absorption.", "Coordinates of k are in the reciprocal axes of the conventional cell.", "The remaining notes are on the crystal's structure and ground state.", "In a crystal of molecules, the gap in r²SCAN+rVV10 was typically 35 to 45% narrower than by G₀W₀ in our tests."], "values": {"refractive_index_at_long_wavelengths": 1.95, "electronic_permittivity": 3.87, "refractive_index_at_589_nm": 2.11, "refractive_index_at_589_nm_by_polarisation": {"at 20° from b": 1.72, "at 40° from c": 2.08, "at 42° from a": 2.52}, "birefringence_at_long_wavelengths": 0.515, "birefringence_at_589_nm": 0.797, "abbe_number": 5.6, "onset_of_direct_absorption_at_1_per_μm_eV": 2.9, "onset_above_band_gap_eV": 0.06, "onset_of_direct_absorption_at_10_per_μm_eV": 2.91, "direct_absorption_at_589_nm_per_μm": 0, "efficiency_of_an_ideal_solar_cell_0.5_μm_thick_by_direct_absorption_percent": 5.7}, "structure": {"cell": {"a": 5.947, "b": 7.132, "c": 11.895, "alpha": 96.2, "beta": 95.4, "gamma": 97.66}, "sites": [["C", "2i", 0.0318, 0.25, 0.4712], ["C", "2i", 0.0506, 0.0459, 0.0527], ["C", "2i", 0.0511, 0.9252, 0.7517], ["C", "2i", 0.1556, 0.0673, 0.3121], ["C", "2i", 0.1963, 0.1553, 0.4236], ["C", "2i", 0.1668, 0.6054, 0.1392], ["C", "2i", 0.1749, 0.7445, 0.5928], ["C", "2i", 0.2196, 0.5605, 0.2487], ["C", "2i", 0.2173, 0.8314, 0.7044], ["C", "2i", 0.2533, 0.162, 0.0381], ["C", "2i", 0.274, 0.1373, 0.9219], ["C", "2i", 0.3325, 0.703, 0.084], ["C", "2i", 0.392, 0.29, 0.7531], ["C", "2i", 0.4416, 0.6114, 0.3015], ["C", "2i", 0.4445, 0.2398, 0.8625], ["H", "2i", -0.0053, 0.5659, 0.0968], ["H", "2i", 0.0618, 0.3184, 0.5581], ["H", "2i", 0.0904, 0.4834, 0.2915], ["H", "2i", 0.28, -0.0108, 0.2745], ["H", "2i", 0.2191, 0.2532, 0.712], ["H", "2i", 0.3548, 0.1454, 0.4743], ["H", "2i", 0.3026, 0.6698, 0.5559], ["H", "2i", 0.289, 0.7405, -0.0005], ["H", "2i", 0.3659, 0.262, 0.0998], ["H", "2i", 0.376, 0.8249, 0.7557], ["H", "2i", 0.4861, 0.5723, 0.3855], ["N", "2i", 0.0869, 0.0094, 0.8664]], "relaxed_in": "r²SCAN+rVV10", "starting_structure": "a measured one from the Crystallography Open Database"}, "ground_state": {"method": "r²SCAN+rVV10", "program": "dft", "energy_above_hull_meV_per_atom": 187, "magnetic_order": "none"}, "notes_on_the_results": {"notes": ["Every transition is moved up by 0.57 eV, which makes the least direct gap 2.90 eV, as in HSE06. The band gap in HSE06 is 2.84 eV, and without phonons nothing is absorbed between the two.", "The transition across r²SCAN+rVV10's least direct gap, at the zone-boundary point k = (0, 0.5, 0), is allowed: its Kane energy 2|p|²/m is 2.24 eV, as a mean over polarisations.", "Some polarisation reaches 1 per μm at 2.90 eV, and at 3.81 eV all of them do, a spread of 0.91 eV. The first polarisation lies at 37° from a and the last at 39° from b, 77° apart.", "Up to 10 eV, the mean ε₂, smoothed by 0.1 eV, has peaks of 4.9 at 3.1 eV, 1.9 at 3.8 eV, 5.9 at 5.9 eV and 1.3 at 7.6 eV.", "The mean indices, the absorption, its onsets and the efficiency are from n and k averaged over the three principal polarisations, whose permittivities are the eigenvalues of the complex tensor. The electronic permittivity is the mean of those eigenvalues in the static limit, and so needn't be the mean index squared.", "Sunlight (AM1.5G) offers 2.8 mA/cm² above the band gap of 2.84 eV, of which a film 500 nm thick on a mirror, with no reflection at its front, absorbs 2.4 by direct transitions. With only the radiative loss of a perfect absorber with that gap, a film's efficiency would be 5.7%.", "The remaining notes are on the crystal's structure and ground state.", "Its volume ends 8% smaller than in the measured structure from which it began. The calculation leaves out thermal and zero-point expansion."]}, "run_times": {"this_property": ["HSE06 single point with band energies (54 atoms, 24 k-points, bands at 4 k-points): 26 s on 32 vCPUs (Intel Xeon).", "r²SCAN+rVV10 single point with independent-particle optics (54 atoms, 40 k-points, 20-point k-mesh for the optics, 200 bands, k·p interpolation between the k-points): 37 s on 16 vCPUs (AMD EPYC).", "r²SCAN+rVV10 single point with independent-particle optics (54 atoms, 40 k-points, 1 k-point for the optics, 69 empty bands): 24 s on 16 vCPUs (AMD EPYC).", "Together these used 30 vCPU-minutes."]}}